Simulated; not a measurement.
{"formula": "BaZnOS", "space_group": "Cmcm", "property": "the gap's shift by zero-point motion and by warming, and its slope", "method": {"name": "the gap with temperature, starting from the crystal as relaxed in r²SCAN", "program": "VASP 6.6.1; our DFT code; the learned potential PET-OMAD; the learned potential PET-MAD", "settings": {"functional": "r2SCAN"}, "run_in": "r²SCAN", "by_quantity": ["band gap: r²SCAN's gap plus its shift to 300 K, by r²SCAN's harmonic phonons, and in part a learned potential's expansion of a structure that it relaxed and DFT didn't", "slope of the gap with temperature, zero-point shift of the gap: r²SCAN's harmonic phonons, and in part a learned potential's expansion of a structure that it relaxed and DFT didn't"], "in_general": "Second-order perturbation theory (Allen, Heine and Cardona, non-adiabatic) shifts the ground state's band edges by PBEsol's or r²SCAN's harmonic phonons, corrected for long polar waves. Thermal expansion comes from a learned potential, which relaxes the crystal itself, and its effect from the ground state's method. Anharmonicity, spin–orbit coupling and excitons are omitted. PBE's zero-point shifts mostly lie within 25% of measured ones (Miglio and others, 2020), and slopes are usually too gentle. A run that names no functional takes r²SCAN where the tool allows that for the crystal, and otherwise PBEsol. In our tests on 15 crystals, r²SCAN's zero-point shifts were 40% over measured ones at the median. PBEsol's shifts are ABINIT's or Quantum ESPRESSO 7.5's, with our own pseudopotentials. r²SCAN's are VASP's, from displaced supercells. Our scripts join the sums and work out α, the expansion, supercells' force constants and, outside ABINIT, the longest waves."}, "caution": "Some of these results are doubtful; see the notes after them.", "structure": {"cell": {"a": 3.954, "b": 12.904, "c": 6.124}, "sites": [["Ba", "4c", 0, 0.3926, 0.25], ["Zn", "4c", 0, 0.0971, 0.25], ["O", "4a", 0, 0, 0], ["S", "4c", 0, 0.6918, 0.25]], "relaxed_in": "r²SCAN", "starting_structure": "a measured one from the Crystallography Open Database"}, "values": {"zero-point_shift_of_the_gap_with_r²SCAN's_phonons_in_meV": -175, "shift_of_the_gap_at_300_K_from_the_static_crystal's_with_r²SCAN's_phonons_in_meV": -200, "change_of_the_gap_with_temperature_near_300_K_with_r²SCAN's_phonons_in_meV/K": -0.228, "change_of_the_gap_with_temperature_near_300_K_at_a_fixed_lattice_with_r²SCAN's_phonons_in_meV/K": -0.326, "zero-point_shift_of_the_gap_at_a_fixed_lattice_with_r²SCAN's_phonons_in_meV": -188, "shift_of_the_gap_at_300_K_at_a_fixed_lattice_with_r²SCAN's_phonons_in_meV": -237, "band_gap_at_300_K_with_r²SCAN's_phonons_in_eV": 2.49, "Fröhlich_coupling_α_of_the_more_strongly_coupled_carrier_with_r²SCAN's_phonons": 2.6}, "notes_on_the_results": {"notes": ["The gap with temperature, by the non-adiabatic theory of Allen, Heine and Cardona in VASP, with r²SCAN's electrons and harmonic phonons in the ground state's own cell. Between the ground state's band edges this calculation has a gap of 2.69 eV.", "At a fixed lattice, zero-point motion moves the valence edge (at Γ) by +107 meV and the conduction edge (at the zone-boundary point k = (0, 1, 0)) by −81, and so the gap by −188. At 300 K these are +140, −97 and −237 meV.", "For comparison, the long-range field of polar phonons alone would bind a hole by 102 meV (α = 2.6, with ⟨√m⟩² = 0.93 electron masses), and an electron by 74 meV (α = 1.9, with ⟨√m⟩² = 0.47 electron masses). That is Fröhlich's αħω, with ε∞ = 4.8, ε₀ = 15.1 and a mean polar phonon of 39 meV. The Born charges and ε∞ are by perturbation theory in our DFT code, with r²SCAN.", "The phonons' mean energy is 26 meV. The atoms' root mean square displacements along one axis at 0 and 300 K are, in pm: O 6.7 and 11.1; S 5.2 and 9.2; Zn 4.2 and 8.5; Ba 3.8 and 9.1.", "The thermal expansion is by the quasi-harmonic approximation to first order, in the learned potential PET-OMAD, on a structure that the potential relaxed and DFT didn't. Put on the ground state's own cell, it changes the volume by +0.66% at 0 K and +1.68% at 300 K, by which temperature it has changed a by +0.15%, b by +0.89% and c by +0.64%. In r²SCAN that moves the gap by +13 and +37 meV, with a slope of +0.098 meV/K near 300 K. A second learned potential, PET-MAD, gives its own expansion, likewise of a structure that it relaxed, by which the gap in r²SCAN moves by +10 and +24 meV, with a slope of +0.060 meV/K. Such potentials' expansions are typically 10 to 20% off measurement, and they often err on which axis expands more.", "In all, the gap lies −175 meV from the static crystal's at 0 K, and −200 meV at 300 K. Near 300 K it changes by −0.228 meV/K: −0.326 by vibrations and +0.098 by expansion. With r²SCAN's static gap of 2.69 eV, that leaves 2.49 eV at 300 K.", "The phonons were calculated in one supercell, of 64 atoms and with one wave vector for its electrons, and interpolated to a mesh of 18×18×12, with a correction for longer polar waves. Halving that mesh moves the shifts at 0 and 300 K by 31 and 19 meV, and the slope by 0.08 meV/K, so they are rough. The sum's broadening, of 20 meV, makes the polar phonons' part of the slope a tenth or two too steep. The conduction edge's shift was taken 0.05 Å⁻¹ from it, at the nearest point that the sums' meshes hold, which makes it less sure."], "on_the_method": {"caveats": ["The phonons were calculated in one supercell, of 64 atoms and with one wave vector for its electrons, and interpolated to a mesh of 18×18×12, with a correction for longer polar waves. Halving that mesh moves the shifts at 0 and 300 K by 31 and 19 meV, and the slope by 0.08 meV/K, so they are rough.", "A second learned potential, PET-MAD, gives its own expansion, likewise of a structure that it relaxed, by which the gap in r²SCAN moves by +10 and +24 meV, with a slope of +0.060 meV/K. Such potentials' expansions are typically 10 to 20% off measurement, and they often err on which axis expands more."]}}, "run_times": {"this_calculation": ["Our DFT code, r²SCAN single point, 8 runs (8 atoms): from 6 s (120 k-points) to 8 s (240 k-points) on 4 vCPUs (AMD EPYC), summing to 62 s.", "Our DFT code, r²SCAN DFPT permittivity and Born charges with their ground state (8 atoms, 120 k-points, further k-points of its own for the field's response): 15 s on 16 vCPUs (AMD EPYC).", "The learned potential PET-OMAD, relaxation, and quasi-harmonic phonons in supercells (8-atom unit cell): 2.7 min on 4 vCPUs (AMD EPYC).", "Our DFT code, r²SCAN single point with band energies, 7 runs (8 atoms, bands at 49 k-points): from 7 s (60 k-points) to 8 s (72 k-points) on 4 vCPUs (AMD EPYC), summing to 51 s.", "The learned potential PET-MAD, relaxation, and quasi-harmonic phonons in supercells (8-atom unit cell): 63 s on 4 vCPUs (AMD EPYC)."]}}